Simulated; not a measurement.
{"formula": "BiAlO3", "space_group": "R-3c", "property": "effective masses", "method": {"name": "r²SCAN without spin–orbit coupling or phonons, as the bare bands' conductivity masses, averaged over each edge's carriers at 300 K", "program": "The DFT code and BoltzTraP2 26.3.1", "known_error": "Without spin–orbit coupling, masses in compounds of Tl, Pb, Bi, Po or At can be far off, and in our tests on two lead chalcogenides were about four times the measured ones or more."}, "notes": ["A carrier's mass is the harmonic mean over directions.", "The distance to the next band is the least at one k-point, among the states within 0.1 eV of the edge.", "Spin–orbit coupling on its heavy atoms can change the masses markedly.", "Coordinates of k are in the reciprocal axes of the conventional cell.", "The remaining notes are on the crystal's structure and ground state.", "With spin–orbit coupling a gap in r²SCAN is usually too narrow, so it needn't be nearer the real one than the gap without."], "caution": "The crystal's structure or ground state is in some doubt; see the notes after the results.", "values": {"electron_mass_mₑ": 0.45, "electron_masses_by_direction_mₑ": {"in the ab plane": 0.57, "along c": 0.32}, "electron_density_of_states_mass_mₑ": 1.0, "effective_density_of_conduction_states_at_300_K_per_cm3": 2.7e+19, "conduction_bottom_at": "zone-boundary point k = (0, 0.5, 1)", "distance_to_the_next_conduction_band_eV": 1.19, "hole_mass_mₑ": 1.1, "hole_masses_by_direction_mₑ": {"in the ab plane": 1.2, "along c": 0.87}, "hole_density_of_states_mass_mₑ": 3.6, "effective_density_of_valence_states_at_300_K_per_cm3": 1.7e+20, "valence_top_at": "near k = (0, 0.28, 1.16)", "distance_to_the_next_valence_band_eV": 0.18}, "structure": {"cell": {"a": 5.361, "c": 12.957}, "sites": [["Bi", "6a", 0, 0, 0.25], ["Al", "6b", 0, 0, 0], ["O", "18e", 0.4424, 0, 0.25]], "relaxed_in": "r²SCAN", "starting_structure": "a calculated one from the Open Quantum Materials Database"}, "ground_state": {"method": "r²SCAN", "program": "dft", "energy_above_hull_meV_per_atom": 83, "magnetic_order": "none"}, "notes_on_the_results": {"notes": ["The remaining notes are on the crystal's structure and ground state.", "Another structure of this formula, one built by analogy with a form of BiGaO₃, in space group Pcca, lies 37 meV per atom below the crystal.", "Another structure of this formula, a measured one (COD 4002369) in space group R3c, lies 30 meV per atom below the crystal.", "Without spin–orbit coupling, a wide gap in r²SCAN of an oxide of Bi is typically within about 10% of the measured edge of absorption."]}, "run_times": {"this_property": ["r²SCAN single point with band energies, 2 runs (10 atoms, 108 k-points): 5 s (bands at 1 k-point) and 9 s (bands at 65 k-points) on 4 vCPUs (AMD EPYC).", "r²SCAN single point with band energies, 5 runs (10 atoms, 108 k-points): from 5 s (bands at 259 k-points) to 6 s (bands at 320 k-points) on 16 vCPUs (AMD EPYC), summing to 29 s.", "BoltzTraP2, band interpolation and Boltzmann transport (10 atoms, 4 bands, 831 irreducible k-points): 49 s on 4 vCPUs (AMD EPYC).", "Together these used 12 vCPU-minutes."]}}